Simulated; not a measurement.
{"formula": "Na2BSO4F3", "space_group": "P-1", "property": "relaxed structure and formation energy", "method": {"name": "r²SCAN", "program": "dft", "known_error": "On oxides and halides in our tests, it missed measured formation enthalpies by 0.07 eV per atom and volumes by 1% on average. Its competing phases and elements may have used one too. Put on one zero, their energies agreed within 0.13 meV per atom in nine of ten, but about one magnetic run in fifty ended in another state."}, "notes": ["A learned potential took the relaxation's first steps, and DFT finished it. No distortion of lower symmetry was looked for, except any that an order of spins or orbitals brings, so the crystal may be unstable against one.", "The hull is built from a list of measured and predicted phases of these elements, in the same method. Most of those were relaxed by a learned potential and then loosely by DFT, which in a few left the potential's cell as it was.", "A label such as Na1 counts that element's sites, in the structure's order.", "Our list of phases has no other structure of this formula, so none was compared.", "The gap in r²SCAN is typically 20 to 30% too narrow, by our tests."], "values": {"formation_energy_eV_per_atom": -2.431, "energy_above_hull_meV_per_atom": 0, "cohesive_energy_eV_per_atom": 4.73, "band_gap_eV": 6.84, "gap_is_direct": false, "least_direct_gap_eV": 6.89, "density_g_per_cm3": 2.69, "volume_Å3_per_atom": 11.79, "magnetic_order": "none", "dimensions_of_bonding": 3, "is_polar": false, "nearest_neighbours_Å": {"B–F": 1.38, "S–O": 1.45, "B–O": 1.48, "Na–F": 2.29, "Na–O": 2.32}, "neighbours": {"Na1": "5 O (4 at 2.37 to 2.59 and 1 at 2.91 Å) and 2 F at 2.38 and 2.41 Å [1 more O at 3.24 Å]", "Na2": "3 F (1 at 2.29, 1 at 2.30 and 1 at 2.34 Å) and 3 O (2 at 2.32 and 1 at 2.36 Å) [NaF₃O₃ octahedron, angles 80 to 102°; 2 more O at 3.14 to 3.21 Å]", "B": "3 F (1 at 1.38, 1 at 1.40 and 1 at 1.41 Å) and 1 O at 1.48 Å", "S": "4 O at 1.45 to 1.55 Å", "O1": "1 S at 1.46 Å and 3 Na (1 at 2.32, 1 at 2.36 and 1 at 2.91 Å)", "O2": "1 S at 1.45 Å and 2 Na at 2.37 and 2.42 Å", "O3": "1 S at 1.47 Å and 3 Na (1 at 2.32, 1 at 2.43 and 1 at 2.59 Å)", "O4": "1 B at 1.48 Å and 1 S at 1.55 Å (B–O–S 128°)", "F1": "1 B at 1.38 Å and 1 Na at 2.29 Å", "F2 and F3": "1 B at 1.40 to 1.41 Å and 2 Na at 2.30 to 2.41 Å"}, "shortest_distances_of_other_pairs_Å": {"Na–S": 3.22, "Na–Na": 3.28}, "lowest_mixture_of_other_formulas": [{"formula": "Na5BS4O16", "space_group": "P2_12_12_1", "share_of_atoms": 0.591, "formation_energy_eV_per_atom": -1.889, "structure_is_from": "the Materials Project"}, {"formula": "NaBF4", "space_group": "Cmcm", "share_of_atoms": 0.409, "formation_energy_eV_per_atom": -3.178, "structure_is_from": "the Materials Project"}], "energy_above_that_mixture_meV_per_atom": -15}, "structure": {"cell": {"a": 6.567, "b": 6.574, "c": 6.594, "alpha": 83.92, "beta": 66.82, "gamma": 83.27}, "sites": [["Na", "2i", 0.2386, 0.4155, 0.2644], ["Na", "2i", 0.2263, 0.8488, 0.8895], ["B", "2i", 0.3395, 0.8848, 0.3562], ["S", "2i", 0.269, 0.354, 0.775], ["O", "2i", 0.1487, 0.2022, 0.9467], ["O", "2i", 0.1437, 0.4504, 0.6462], ["O", "2i", 0.3501, 0.5031, 0.8702], ["O", "2i", 0.4745, 0.2391, 0.6042], ["F", "2i", 0.1778, 0.9196, 0.5633], ["F", "2i", 0.2593, 0.7812, 0.2316], ["F", "2i", 0.4103, 0.0737, 0.2405]], "relaxed_in": "r²SCAN", "before_relaxation": {"source": "a calculated one from the Materials Project", "space_group": "P-1", "cell": {"a": 6.707, "b": 6.725, "c": 6.737, "alpha": 84.36, "beta": 66.33, "gamma": 84.25}, "sites": [["Na", "2i", 0.223, 0.4042, 0.2659], ["Na", "2i", 0.2299, 0.8456, 0.8848], ["B", "2i", 0.3379, 0.8753, 0.3555], ["S", "2i", 0.2703, 0.3494, 0.7734], ["O", "2i", 0.15, 0.1985, 0.9432], ["O", "2i", 0.1515, 0.4366, 0.6416], ["O", "2i", 0.3434, 0.5003, 0.8699], ["O", "2i", 0.4779, 0.2387, 0.6066], ["F", "2i", 0.1721, 0.8989, 0.5627], ["F", "2i", 0.2657, 0.7731, 0.2251], ["F", "2i", 0.4023, 0.0676, 0.2495]]}}, "notes_on_the_results": {"notes": ["Through its 5 O and 2 F, Na1 shares edges with 4 Na and 1 S, and corners with 2 Na, 2 B and 3 S. Through its 3 O and 3 F, Na2 shares edges with 3 Na, and corners with 2 Na (Na–O–Na 105 to 126°), 3 B and 3 S. Through its 1 O and 3 F, B shares corners with 5 Na and 1 S. Through its 4 O, S shares an edge with 1 Na, and corners with 6 Na and 1 B.", "The formation energy is relative to bcc Na, α-rhombohedral B, orthorhombic S₈, O₂ molecules and F₂ molecules.", "The relaxed crystal is itself among the listed phases, one from the Materials Project, and the Materials Project or the COD lists a sample in its space group.", "No moments survive from a start with parallel spins.", "The band gap is indirect, from the zone-boundary point k = (0.5, 0.5, 0.5) to Γ. The least direct gap lies at Γ. Here k is in the reciprocal axes of the conventional cell."]}, "run_times": {"relaxation_and_ground_state": ["The learned potential PET-MAD, first guess at the structure, which DFT may not use (22 atoms): 20 s on 4 vCPUs (Intel Xeon).", "r²SCAN single point, 2 runs (22 atoms): 9 s (150 k-points) and 12 s (48 k-points, spin-polarised) on 16 vCPUs (AMD EPYC).", "r²SCAN relaxation (22 atoms, 48 k-points, 7 steps): 12 s on 16 vCPUs (AMD EPYC).", "r²SCAN single point with band energies, 2 runs (22 atoms, 48 k-points): 8 s (bands at 15 k-points) and 15 s (bands at 154 k-points) on 16 vCPUs (AMD EPYC).", "Together these used 16 vCPU-minutes."]}}